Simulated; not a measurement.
{"material": "amorphous Pb₅₀Ba₃₅Bi₁₅ oxide", "nominal_atomic_percent": {"Ba": 16.87, "Bi": 7.23, "O": 51.81, "Pb": 24.1}, "how_its_cells_were_made": "The learned potential PET-MAD-S 1.6 cooled 6 melts of about 101 atoms (starting temperature 3900 to 4400 K) at 85 to 97 K/ps, with its pressure corrected to DFT's, to 45% of their starting temperature, and then to 300 K in a few ps. VASP, in r²SCAN+rVV10 without spin, then relaxed each glass's atoms and volume at 0 K. Springs kept the hot anions from pairing. So fast a quench leaves more disorder than a real glass has, and the composition may really crystallise or unmix.", "cell": "Number 3 of 6. One cell's values scatter about the glass's.", "atoms_in_the_cell": {"Ba": 17, "Bi": 8, "O": 53, "Pb": 24}, "structure": {"method": "A learned potential's quench, last relaxed in r²SCAN+rVV10 by our DFT code.", "cubic_cell_side_angstrom": 13.129, "positions_angstrom": {"Ba": [[0.66, 5.39, 1.75], [4.04, 9.38, 8.97], [1.09, 0.06, 8.69], [11.27, 0.42, 6.5], [7.33, 4.24, 2.83], [2.29, 5.96, 10.63], [1.18, 0.52, 4.68], [8.04, 8.8, 3.84], [10.11, 2.53, 0.66], [5.26, 11.7, 5.18], [11.14, 9.83, 6.12], [5.72, 10.54, 1.17], [5.84, 1.05, 9.42], [3.62, 0.73, 1.9], [1.58, 6.63, 6.21], [7.22, 7.65, 7.56], [0.16, 11.9, 12.71]], "Bi": [[10.5, 12.63, 10.17], [8.49, 12.6, 3.58], [11.26, 9.18, 1.68], [12.36, 3.38, 11.01], [3.66, 12.17, 11.44], [10.7, 6.45, 7.27], [3.61, 4.07, 3.76], [7.71, 4.12, 11.47]], "O": [[9.25, 9.19, 1.26], [11.86, 0.97, 3.97], [3.33, 1.93, 4.42], [2.83, 3.52, 1.86], [6.86, 0.47, 4.34], [8.78, 1.07, 6.75], [9.26, 11.63, 5.33], [2.98, 12.65, 6.38], [11.63, 7.17, 1.27], [5.25, 11.76, 9.96], [12.3, 7.41, 6.49], [5.08, 12.87, 12.84], [6.48, 8.08, 1.58], [8.77, 6.43, 2.75], [9.85, 8.21, 8.04], [0.82, 12.06, 2.44], [0.43, 3.23, 12.75], [3.93, 6.93, 12.64], [7.93, 4.1, 0.36], [1.01, 6.85, 12.78], [9.2, 2.51, 3.01], [12.58, 11.85, 10.22], [5.26, 6.19, 6.45], [2.12, 0.49, 12.67], [8.42, 0.38, 9.46], [0.86, 2.58, 9.88], [7.5, 9.41, 9.44], [0.66, 1.81, 6.81], [6.24, 9.2, 5.88], [3.32, 0.66, 10.14], [4.76, 6.84, 9.47], [11.17, 1.15, 9.08], [3.82, 11.35, 2.87], [2.46, 4.95, 8.01], [6.3, 2.56, 11.51], [11.82, 0.51, 0.82], [1.79, 10.66, 8.45], [5.72, 0.89, 6.85], [5.01, 5.35, 2.16], [12.96, 9.39, 12.07], [7.12, 11.11, 3.14], [3.19, 8.6, 6.61], [9.33, 2.86, 11.22], [9.44, 6.85, 5.67], [12.93, 11.69, 6.28], [5.3, 9.48, 11.7], [2.05, 8.58, 10.45], [5.55, 2.38, 1.43], [12.03, 3.5, 2.15], [10.08, 11.36, 8.48], [12.86, 5.28, 10.52], [1.92, 5.24, 4.08], [10.84, 8.75, 3.7]], "Pb": [[4.4, 7.36, 1.7], [6.91, 10.81, 11.02], [0.14, 9.61, 9.64], [3.61, 1.66, 6.65], [2.06, 8.76, 12.62], [10.72, 6.47, 3.74], [9.27, 2.32, 8.89], [5.75, 7.33, 11.47], [1.81, 10.68, 6.29], [4.65, 7.88, 5.18], [8.39, 7.2, 0.71], [8.09, 12.15, 7.42], [0.38, 1.95, 1.46], [12.1, 7.25, 12.07], [1.99, 10.27, 2.93], [4.7, 5.01, 8.16], [4.52, 4.08, 0.4], [0.53, 3.68, 7.85], [10.99, 3.03, 4.05], [11.69, 12.4, 2.66], [2.53, 2.3, 11.51], [6.8, 1.24, 0.09], [7.15, 2.11, 5.73], [9.68, 9.4, 9.81]]}}, "density": {"method": "The volume that VASP's r²SCAN+rVV10 gave after the learned potential's quench.", "known_error": "It was 4% from the measured density (root mean square) in 45 oxide glasses and dense films.", "g_per_cm3": 7.21}, "thermal_conductivity": {"method": "Calculated by the harmonic theory of Allen and Feldman, in r²SCAN+rVV10 without spin, by our plane-wave PAW DFT code. That relaxed the cell's atoms again at its volume, to 0.003 eV/Å, and found its force constants by perturbation theory, at 500 eV and Γ. They were interpolated to 4×4×4 wavevectors, with the long-ranged forces of the Born charges. A mode's diffusivity sums its couplings to the others by the heat flux, and we gave that sum's delta function a Gaussian's standard deviation of 0.53 meV, which is four spacings of the lower half of the modes. The modes have Bose–Einstein statistics, and the structure is frozen at every temperature. Anharmonicity, the long free paths of sound waves, any electrons' heat and a film's interfaces are left out.", "known_error": "It usually reads low, and it failed its check on films. For about 55 bulk oxide glasses at room temperature, it gave a median 0.8 of the measured value, and 0.65 to 1.1 for eight in ten. About a quarter of those were measured as diffusivities, which we multiplied by our own heat capacities. For 19 oxide and nitride films the median was 0.8 too, but that range was 0.5 to 1.6, and it predicted the changes between one laboratory's films no better than assuming none. In–Zn and In–Ga–Zn oxides read 0.45 to 0.75, and no oxide of Hf or Zr could be checked. Other temperatures are nearly unchecked, and the cold values can be much lower still, as Si₃N₄'s was at 100 K.", "at_300_k_w_per_m_k": 0.335, "along_x_y_and_z_at_300_k_w_per_m_k": [0.366, 0.307, 0.332], "by_temperature_w_per_m_k": {"100 K": 0.22, "150 K": 0.268, "200 K": 0.3, "250 K": 0.321, "300 K": 0.335, "400 K": 0.351, "500 K": 0.36, "600 K": 0.365}}, "dielectric_response": {"method": "Perturbation theory in r²SCAN+rVV10 by our DFT code, on a shifted 2×2×2 mesh, with the ions' part from the harmonic modes at Γ. One soft mode can dominate that part in a cell.", "known_error": "These weren't themselves checked against measurements. In 356 oxide cells both constants were a median 2% above those of a method in VASP, whose static constant erred by about 25% against measured oxides. That one was 1.6 to 1.8 times too high for five of nine films with much La or Zr, and only 0.4 to 0.6 of the four highest measured constants, those of Nb₂O₅, SrTa₂O₆, LaLuO₃ and a bismuth borate.", "electronic_dielectric_constant": 4.71, "static_dielectric_constant": 15.7, "mean_born_charges_e": {"Ba": 2.75, "Bi": 2.93, "O": -2.44, "Pb": 2.47}}, "run_times": ["r²SCAN+rVV10 relaxation, perturbation theory with a field and Allen–Feldman sums in our DFT code (102 atoms): 2,365 s on 16 vCPUs (AMD EPYC)."]}